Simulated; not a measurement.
{"formula": "OsSb2", "space_group": "Pnnm", "property": "the band gap in LAK, TASK, mTASK or HLE17, semilocal stand-ins for a hybrid", "method": {"name": "a meta-GGA made for gaps, starting from the crystal as relaxed in r²SCAN", "program": "VASP 6.6.1", "settings": {"functional": "TASK"}, "run_in": "TASK", "in_general": "Each meta-GGA is self-consistent on the ground state's structure and magnetic order, without spin–orbit coupling. In our tests against measured gaps, mean errors for s–p semiconductors and wide-gap insulators were: TASK +0.1 and −0.5 eV, mTASK +0.4 and +0.5, LAK −0.2 and −2.4, HLE17 −0.3 and −1.7, and r²SCAN −0.6 and −2.5. All were low for oxides with empty d shells, and TASK averaged −0.7 in oxides and fluorides. VASP gives the levels, and our own scripts find the band edges. Any check in GPAW calls Libxc through a wrapper of our own for LAK and HLE17, and makes some of its PAW files afresh."}, "structure": {"cell": {"a": 5.967, "b": 6.723, "c": 3.243}, "sites": [["Os", "2a", 0, 0, 0], ["Sb", "4g", 0.1819, 0.3589, 0]], "relaxed_in": "r²SCAN", "starting_structure": "a measured one from the Crystallography Open Database"}, "values": {"band_gap_in_TASK_in_eV": 0.65, "excess_of_the_least_direct_gap_over_the_band_gap_in_TASK_in_eV": 0.47}, "notes_on_the_results": {"notes": ["Band gap in TASK, by VASP, on the structure that r²SCAN gave: 0.65 eV, indirect, from the zone-boundary point k = (0.5, 0.5, 0.5) to a point near k = (0, 0, 0.25). The least direct gap is 1.11 eV, at a point near k = (0, 0.23, 0.25). Here k is in the reciprocal axes of the conventional cell.", "Band gap in r²SCAN itself, by our DFT code in the ground state: 0.50 eV, indirect, from the zone-boundary point k = (0.5, 0.5, 0.5) to a point near k = (0, 0, 0.25)."]}, "run_times": {"this_calculation": ["VASP, TASK ground state and band-edge search (6 atoms, 144 k-points): 2.8 min on 16 vCPUs (AMD EPYC)."]}}